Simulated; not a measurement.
{"formula": "Gd2US5", "space_group": "Pnma", "property": "a calculation that gave no result", "of": {"calculation": "the electrons' response", "settings": {"functional": "hse06"}}, "method": {"name": "the electrons' response in HSE06, for the crystal as relaxed in r²SCAN", "program": "dft"}, "notes": ["The remaining notes are on the crystal's structure and ground state.", "A partly filled 5f shell has several states in r²SCAN, and a calculation can end in one that is up to 0.1 eV per atom above the lowest, with another gap and another ranking of the magnetic orders.", "The ground state's moments on uranium are the spins alone, without the orbital moments that spin–orbit coupling brings. The real moments on uranium, and their order, may be quite different, or they may vanish.", "r²SCAN puts the filled 5f levels of uranium too high and the empty ones too low, so the real gap may be much wider than r²SCAN's.", "With spin–orbit coupling a gap in r²SCAN is usually too narrow, so it needn't be nearer the real one than the gap without.", "r²SCAN can choose the wrong magnetic order, or give one to a crystal that really has none."], "caution": "The crystal's structure or ground state is in some doubt; see the notes after the results.", "structure": {"cell": {"a": 11.763, "b": 8.013, "c": 7.449}, "sites": [["Gd", "8d", 0.1784, 0.0011, 0.0153], ["U", "4c", 0.489, 0.25, 0.0768], ["S", "4c", 0.2164, 0.25, 0.2973], ["S", "4c", 0.3149, 0.25, 0.8264], ["S", "4c", 0.4996, 0.25, 0.4604], ["S", "8d", 0.0998, 0.0436, 0.6601]], "relaxed_in": "r²SCAN", "starting_structure": "a calculated one from the Materials Project"}, "ground_state": {"method": "r²SCAN", "program": "dft", "energy_above_hull_meV_per_atom": 0, "magnetic_order": "ferrimagnetic", "kind_of_order_is_decided_in_this_method": false}, "notes_on_the_results": {"notes": ["It was stopped before it finished.", "The remaining notes are on the crystal's structure and ground state.", "The magnetic order is undecided, since the lowest states are too close to rank with confidence.", "The gap depends on the order: in r²SCAN and on the same k-points, another state, with opposed spins and no net moment, has a gap that is 0.13 eV wider."]}, "run_times": {"this_calculation": ["HSE06 single point (32 atoms, 18 k-points, spin-polarised): 2.7 h on 16 vCPUs (Intel Xeon).", "HSE06 DFPT permittivity and Born charges with their ground state, unfinished (32 atoms, 18 k-points, spin-polarised): 10 h on 32 vCPUs (Intel Xeon).", "Together these used 363 vCPU-hours."]}}